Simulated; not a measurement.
{"formula": "Au3TaTe4", "space_group": "P-43m", "property": "refractive index and optical absorption", "method": {"name": "r²SCAN+rVV10 by independent particles, moved to HSE06's gap, without excitons, local fields, phonons or spin–orbit coupling", "program": "dft", "known_error": "In our tests on 54 crystals with direct gaps over 1.2 eV, it missed the refractive index measured below the gap by 3% on average, while Abbe numbers were about a quarter too high, and absorption near the edge was often only half the measured."}, "notes": ["If p, d or f levels of Au and Te form a band edge, spin–orbit coupling mixes them, which can brighten a weak or forbidden transition, though not one that parity forbids.", "The onsets share the error of HSE06's gap. In our tests on 150 semiconductors to which it gave 1 to 4 eV, HSE06 missed the measured gap by 0.3 eV on average, and was up to about 1 eV too narrow in ionic ones.", "Coordinates of k are in the reciprocal axes of the conventional cell.", "The remaining notes are on the crystal's structure and ground state.", "The gap in r²SCAN+rVV10 is typically 20 to 30% too narrow, by our tests."], "caution": "Some of these results are doubtful; see the notes after them.", "structure": {"cell": {"a": 6.212}, "sites": [["Au", "3c", 0, 0.5, 0.5], ["Ta", "1b", 0.5, 0.5, 0.5], ["Te", "4e", 0.2468, 0.2468, 0.2468]], "relaxed_in": "r²SCAN+rVV10", "starting_structure": "a calculated one from the Alexandria database"}, "values": {"refractive_index_at_long_wavelengths": 3.18, "electronic_permittivity": 10.1, "refractive_index_at_589_nm": 4.69, "abbe_number": null, "onset_of_direct_absorption_at_1_per_μm_eV": 2.06, "onset_above_band_gap_eV": 0.31, "onset_of_direct_absorption_at_10_per_μm_eV": 2.11, "direct_absorption_at_589_nm_per_μm": 9.7, "efficiency_of_an_ideal_solar_cell_0.5_μm_thick_by_direct_absorption_percent": 18.0}, "ground_state": {"method": "r²SCAN+rVV10", "program": "dft", "energy_above_hull_meV_per_atom": 8, "magnetic_order": "none"}, "notes_on_the_results": {"notes": ["Every transition is moved up by 0.45 eV, which makes the least direct gap 1.96 eV, as in HSE06. The band gap in HSE06 is 1.75 eV, and without phonons nothing is absorbed between the two.", "The transition across r²SCAN+rVV10's least direct gap, at a point near k = (0.5, 0.5, 0.33), is forbidden or nearly so: its Kane energy 2|p|²/m is under 0.01 eV. The first transition at that point whose mean Kane energy is 1 eV or more lies 0.31 eV higher.", "Up to 9 eV, the mean ε₂, smoothed, has peaks of 17 at 2.8 eV, 12 at 4.4 eV and 8.4 at 7.3 eV.", "Light of 589 nm lies above the direct gap, so the index there is the real part of a complex one, which we haven't tested and which can change fast with the wavelength. The index rises by 0.7362 from 656 to 486 nm, for an Abbe number of 5.0, which doesn't count, since the crystal absorbs at or near those wavelengths.", "Sunlight (AM1.5G) offers 21.0 mA/cm² above the band gap of 1.75 eV, of which a film 500 nm thick on a mirror, with no reflection at its front, absorbs 13.5 by direct transitions. With only the radiative loss of a perfect absorber with that gap, a film's efficiency would be 18.0%.", "Spin–orbit coupling, which is left out, narrows the least direct gap by 0.05 eV, and may move the onsets by as much."]}, "run_times": {"this_property": ["HSE06 single point with band energies (8 atoms, 54 k-points, bands at 6 k-points): 29 s on 16 vCPUs (AMD EPYC).", "r²SCAN+rVV10 single point with independent-particle optics, 2 runs (8 atoms, 5×5×5 k-mesh): 19 s (1 k-point for the optics, 21 empty bands) and 1.9 min (48 empty bands) on 4 vCPUs (AMD EPYC).", "Together these used 17 vCPU-minutes."]}}